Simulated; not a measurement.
{"formula": "K3Ag2CeBr9", "space_group": "P-3m1", "property": "spin–orbit splittings at the band edges", "method": {"name": "r²SCAN with spin–orbit coupling", "program": "dft", "known_error": "In our tests on 11 semiconductors with no atom heavier than tellurium, r²SCAN's split-off energies were typically 5% under the measured ones (in Carrier and Wei, arXiv:cond-mat/0403409), while its gaps are usually too narrow, and its spin splittings have had only one test against measurement (Sakano et al., arXiv:1205.3005)."}, "notes": ["The bands, and so the gap, were made self-consistent with spin–orbit coupling, with no atom moved.", "The crystal has an inversion, which with time reversal keeps every level twofold, so no band's spins are split.", "The remaining notes are on the crystal's structure and ground state.", "r²SCAN leaves the 4f electron of trivalent Ce at the Fermi level, which can make an insulator a metal. A partly filled 4f shell has several states in r²SCAN, and a calculation can end in one that is up to 0.1 eV per atom above the lowest.", "r²SCAN+rVV10 puts Cu's and Ag's filled d levels too high, so such a compound's gap is typically 1 to 2 eV too narrow, and can close."], "caution": "The crystal's structure or ground state is in some doubt; see the notes after the results.", "values": {"r²SCAN_gap_without_the_coupling_eV": 0.23, "r²SCAN_gap_with_the_coupling_eV": 0.18, "valence_top_at": "Γ", "conduction_bottom_at": "M", "valence_spin_splitting_meV": 0, "valence_spin_splitting_coefficient_α_eV_Å": 0, "conduction_spin_splitting_meV": 0, "conduction_spin_splitting_coefficient_α_eV_Å": 0}, "structure": {"cell": {"a": 7.782, "c": 9.766}, "sites": [["K", "1a", 0, 0, 0], ["K", "2d", "1/3", "2/3", 0.2517], ["Ag", "2d", "1/3", "2/3", 0.8434], ["Ce", "1b", 0, 0, 0.5], ["Br", "3e", 0.5, 0, 0], ["Br", "6i", 0.1664, 0.8336, 0.6686]], "relaxed_in": "r²SCAN+rVV10", "starting_structure": "a calculated one from the Alexandria database"}, "ground_state": {"method": "r²SCAN+rVV10", "program": "dft", "energy_above_hull_meV_per_atom": 75, "magnetic_order": "none"}, "notes_on_the_results": {"notes": ["Without the coupling, neither edge is a threefold level that lies clear of the other bands, so no split-off energy is given.", "The remaining notes are on the crystal's structure and ground state.", "Its Ce comes out tetravalent, with no moment, which is doubtful in a compound without N, O, F or Cl: in our tests Ce was trivalent in all 30 such compounds that had a gap and a measured structure, though most of their formulas ask for that. So the real crystal, if it exists, may have moments on Ce, and then a narrower gap or none, whatever the method's usual error."]}, "run_times": {"this_property": ["r²SCAN single point, 2 runs (15 atoms): 10 s (18 k-points) and 11 s (100 k-points) on 4 vCPUs (AMD EPYC).", "r²SCAN single point with band energies (15 atoms, 4×4×4 k-mesh, bands at 38 k-points): 19 s on 16 vCPUs (Intel Xeon).", "r²SCAN single point with band energies (15 atoms, 4×4×4 k-mesh, bands at 6 k-points): 9 s on 4 vCPUs (AMD EPYC).", "r²SCAN+SOC single point with band energies (15 atoms, 36 k-points, with a search for the band edges over many further k-points): 28 s on 16 vCPUs (Intel Xeon).", "Together these used 15 vCPU-minutes."]}}